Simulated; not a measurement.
{"series": "on α-cristobalite SiO₂(101) with 4.9 single silanols per nm²: first W(NtBu)₂(NMe₂)₂ binds at O–H and loses NMe₂ as HNMe₂; and in this step the radical R takes a hydrogen from the grafted group's NMe₂", "what_changes": "the radical R", "about": "These values are gathered from the members' own records, and the series may have further members that aren't given here. A pair of members is compared in the methods that have both. The methods disagree on it if two put it in opposite orders, each by more than any stated margin, and it's otherwise too close to tell if one is within that margin. Signs are counted likewise. A percentage is null where the mean size is within the margin. Agreement between methods doesn't show that they're right.", "quantities": [{"quantity": "the barrier from the lowest earlier minimum on the surface to the saddle, in eV", "methods_and_checks": ["Plane-wave PAW DFT on slabs in VASP 6.6.1, with no zero-point terms. A learned potential proposed the structures, r²SCAN+rVV10 converged them, and any other method is a single point on those. This sort of step hasn't been checked against measurements. Where 17 of our saddles' energies from the gas were set against experiments, mostly for small molecules on silicon and metals, r²SCAN+rVV10 was off by 0.38 eV on average (70% of their mean size), and too low in 16. On the same structures the error was 0.30 eV (55%) in rev-vdW-DF2, 0.28 eV (51%) in RPBE. These checks, and any counts of repeated searches, are from calculations in our DFT code, another code. On our DFT code's structures for 81 cases, VASP's barriers and energies differed from that code's by a mean 0.016 eV in r²SCAN+rVV10 (1.4% of their mean size), by 0.009 eV or less in HSE06-D3(BJ) and RPBE (under 1%), and by 0.031 eV in rev-vdW-DF2 (3%). In the 38 quickest of 64 cases that were repeated whole, r²SCAN+rVV10's values differed by a median 0.013 eV (1%). But three of those searches ended with another path or site, and had values up to fourfold, or 1.5 eV, apart. RPBE has no dispersion term, so can put a state that dispersion binds, as it does a large adsorbed molecule, far too high. The methods' agreement is therefore also counted without it."], "members": [{"member": "H", "note": "Its radical was aimed by rule, with no wider search.", "r²SCAN+rVV10": 0.03, "HSE06-D3(BJ)": 0.07, "rev-vdW-DF2": -0.03, "RPBE": -0.01}, {"member": "NH₂", "note": "Its own record lists a doubt. Its radical was aimed by rule, with no wider search. It takes a hydrogen bond from an OH neither at the path's start nor at its top saddle.", "r²SCAN+rVV10": 0.16, "HSE06-D3(BJ)": 0.2, "rev-vdW-DF2": -0.03, "RPBE": -0.06}, {"member": "OH", "note": "Its own record lists a doubt.", "r²SCAN+rVV10": 0.9, "HSE06-D3(BJ)": 0.88, "rev-vdW-DF2": 0.69, "RPBE": 0.63}], "agreement": {"margin": 0.03, "all methods but RPBE": {"on_each_member's_sign": {"agree": 1, "disagree": 0, "too_close_to_tell": 2}, "on_each_pair's_order": {"agree": 2, "disagree": 0, "too_close_to_tell": 1}}, "all methods": {"on_each_member's_sign": {"agree": 1, "disagree": 1, "too_close_to_tell": 1}, "on_each_pair's_order": {"agree": 2, "disagree": 1}}, "HSE06-D3(BJ) against r²SCAN+rVV10": {"on_each_member's_sign": {"agree": 2, "disagree": 0, "too_close_to_tell": 1}, "on_each_pair's_order": {"agree": 3, "disagree": 0}, "mean_difference": 0.02, "mean_absolute_difference_as_percent_of_the_mean_size": 9.2, "mean_absolute_difference_in_changes_between_members_as_percent_of_their_mean_size": 6.9}, "rev-vdW-DF2 against r²SCAN+rVV10": {"on_each_member's_sign": {"agree": 1, "disagree": 0, "too_close_to_tell": 2}, "on_each_pair's_order": {"agree": 2, "disagree": 0, "too_close_to_tell": 1}, "mean_difference": -0.153, "mean_absolute_difference_as_percent_of_the_mean_size": 42.2, "mean_absolute_difference_in_changes_between_members_as_percent_of_their_mean_size": 17.2}, "RPBE against r²SCAN+rVV10": {"on_each_member's_sign": {"agree": 1, "disagree": 1, "too_close_to_tell": 1}, "on_each_pair's_order": {"agree": 2, "disagree": 1}, "mean_difference": -0.177, "mean_absolute_difference_as_percent_of_the_mean_size": 48.6, "mean_absolute_difference_in_changes_between_members_as_percent_of_their_mean_size": 26.4}}}, {"quantity": "the largest rise on the whole way from the reactants to the products, any desorption included, in eV", "methods_and_checks": ["Plane-wave PAW DFT on slabs in VASP 6.6.1, with no zero-point terms. A learned potential proposed the structures, r²SCAN+rVV10 converged them, and any other method is a single point on those. This sort of step hasn't been checked against measurements. Where 17 of our saddles' energies from the gas were set against experiments, mostly for small molecules on silicon and metals, r²SCAN+rVV10 was off by 0.38 eV on average (70% of their mean size), and too low in 16. On the same structures the error was 0.30 eV (55%) in rev-vdW-DF2, 0.28 eV (51%) in RPBE. These checks, and any counts of repeated searches, are from calculations in our DFT code, another code. On our DFT code's structures for 81 cases, VASP's barriers and energies differed from that code's by a mean 0.016 eV in r²SCAN+rVV10 (1.4% of their mean size), by 0.009 eV or less in HSE06-D3(BJ) and RPBE (under 1%), and by 0.031 eV in rev-vdW-DF2 (3%). In the 38 quickest of 64 cases that were repeated whole, r²SCAN+rVV10's values differed by a median 0.013 eV (1%). But three of those searches ended with another path or site, and had values up to fourfold, or 1.5 eV, apart. RPBE has no dispersion term, so can put a state that dispersion binds, as it does a large adsorbed molecule, far too high. The methods' agreement is therefore also counted without it."], "members": [{"member": "H", "note": "Its radical was aimed by rule, with no wider search.", "r²SCAN+rVV10": 0.05, "HSE06-D3(BJ)": 0.13, "rev-vdW-DF2": 0.05, "RPBE": 0.07}, {"member": "NH₂", "note": "Its own record lists a doubt. Its radical was aimed by rule, with no wider search. It takes a hydrogen bond from an OH neither at the path's start nor at its top saddle.", "r²SCAN+rVV10": 0.2, "HSE06-D3(BJ)": 0.2, "rev-vdW-DF2": 0.15, "RPBE": 0.07}, {"member": "OH", "note": "Its own record lists a doubt.", "r²SCAN+rVV10": 0.9, "HSE06-D3(BJ)": 0.88, "rev-vdW-DF2": 0.69, "RPBE": 0.63}], "agreement": {"margin": 0.03, "all methods but RPBE": {"on_each_member's_sign": {"agree": 3, "disagree": 0}, "on_each_pair's_order": {"agree": 3, "disagree": 0}}, "all methods": {"on_each_member's_sign": {"agree": 3, "disagree": 0}, "on_each_pair's_order": {"agree": 2, "disagree": 0, "too_close_to_tell": 1}}, "HSE06-D3(BJ) against r²SCAN+rVV10": {"on_each_member's_sign": {"agree": 3, "disagree": 0}, "on_each_pair's_order": {"agree": 3, "disagree": 0}, "mean_difference": 0.02, "mean_absolute_difference_as_percent_of_the_mean_size": 8.7, "mean_absolute_difference_in_changes_between_members_as_percent_of_their_mean_size": 11.8}, "rev-vdW-DF2 against r²SCAN+rVV10": {"on_each_member's_sign": {"agree": 3, "disagree": 0}, "on_each_pair's_order": {"agree": 3, "disagree": 0}, "mean_difference": -0.0867, "mean_absolute_difference_as_percent_of_the_mean_size": 22.6, "mean_absolute_difference_in_changes_between_members_as_percent_of_their_mean_size": 24.7}, "RPBE against r²SCAN+rVV10": {"on_each_member's_sign": {"agree": 3, "disagree": 0}, "on_each_pair's_order": {"agree": 2, "disagree": 0, "too_close_to_tell": 1}, "mean_difference": -0.127, "mean_absolute_difference_as_percent_of_the_mean_size": 36.5, "mean_absolute_difference_in_changes_between_members_as_percent_of_their_mean_size": 34.1}}}, {"quantity": "the saddle's energy from the gas, in eV", "methods_and_checks": ["Plane-wave PAW DFT on slabs in VASP 6.6.1, with no zero-point terms. A learned potential proposed the structures, r²SCAN+rVV10 converged them, and any other method is a single point on those. This sort of step hasn't been checked against measurements. Where 17 of our saddles' energies from the gas were set against experiments, mostly for small molecules on silicon and metals, r²SCAN+rVV10 was off by 0.38 eV on average (70% of their mean size), and too low in 16. On the same structures the error was 0.30 eV (55%) in rev-vdW-DF2, 0.28 eV (51%) in RPBE. These checks, and any counts of repeated searches, are from calculations in our DFT code, another code. On our DFT code's structures for 81 cases, VASP's barriers and energies differed from that code's by a mean 0.016 eV in r²SCAN+rVV10 (1.4% of their mean size), by 0.009 eV or less in HSE06-D3(BJ) and RPBE (under 1%), and by 0.031 eV in rev-vdW-DF2 (3%). In the 38 quickest of 64 cases that were repeated whole, r²SCAN+rVV10's values differed by a median 0.013 eV (1%). But three of those searches ended with another path or site, and had values up to fourfold, or 1.5 eV, apart. RPBE has no dispersion term, so can put a state that dispersion binds, as it does a large adsorbed molecule, far too high. The methods' agreement is therefore also counted without it."], "members": [{"member": "H", "note": "Its radical was aimed by rule, with no wider search.", "r²SCAN+rVV10": -0.03, "HSE06-D3(BJ)": 0.13, "rev-vdW-DF2": -0.11, "RPBE": 0.06}, {"member": "NH₂", "note": "Its own record lists a doubt. Its radical was aimed by rule, with no wider search. It takes a hydrogen bond from an OH neither at the path's start nor at its top saddle.", "r²SCAN+rVV10": -0.04, "HSE06-D3(BJ)": 0.03, "rev-vdW-DF2": -0.2, "RPBE": 0.01}, {"member": "OH", "note": "Its own record lists a doubt.", "r²SCAN+rVV10": -1.1, "HSE06-D3(BJ)": -0.76, "rev-vdW-DF2": -1.2, "RPBE": -0.33}], "agreement": {"margin": 0.03, "all methods but RPBE": {"on_each_member's_sign": {"agree": 1, "disagree": 1, "too_close_to_tell": 1}, "on_each_pair's_order": {"agree": 2, "disagree": 0, "too_close_to_tell": 1}}, "all methods": {"on_each_member's_sign": {"agree": 1, "disagree": 1, "too_close_to_tell": 1}, "on_each_pair's_order": {"agree": 2, "disagree": 0, "too_close_to_tell": 1}}, "HSE06-D3(BJ) against r²SCAN+rVV10": {"on_each_member's_sign": {"agree": 1, "disagree": 0, "too_close_to_tell": 2}, "on_each_pair's_order": {"agree": 2, "disagree": 0, "too_close_to_tell": 1}, "mean_difference": 0.19, "mean_absolute_difference_as_percent_of_the_mean_size": 48.7, "mean_absolute_difference_in_changes_between_members_as_percent_of_their_mean_size": 25.2}, "rev-vdW-DF2 against r²SCAN+rVV10": {"on_each_member's_sign": {"agree": 2, "disagree": 0, "too_close_to_tell": 1}, "on_each_pair's_order": {"agree": 2, "disagree": 0, "too_close_to_tell": 1}, "mean_difference": -0.113, "mean_absolute_difference_as_percent_of_the_mean_size": 29.1, "mean_absolute_difference_in_changes_between_members_as_percent_of_their_mean_size": 7.5}, "RPBE against r²SCAN+rVV10": {"on_each_member's_sign": {"agree": 1, "disagree": 0, "too_close_to_tell": 2}, "on_each_pair's_order": {"agree": 2, "disagree": 0, "too_close_to_tell": 1}, "mean_difference": 0.303, "mean_absolute_difference_as_percent_of_the_mean_size": 77.8, "mean_absolute_difference_in_changes_between_members_as_percent_of_their_mean_size": 67.3}}}, {"quantity": "the adsorption energy, in eV", "methods_and_checks": ["Plane-wave PAW DFT on slabs in VASP 6.6.1, with no zero-point terms. A learned potential proposed the structures, r²SCAN+rVV10 converged them, and any other method is a single point on those. This sort of step hasn't been checked against measurements. Where 17 of our saddles' energies from the gas were set against experiments, mostly for small molecules on silicon and metals, r²SCAN+rVV10 was off by 0.38 eV on average (70% of their mean size), and too low in 16. On the same structures the error was 0.30 eV (55%) in rev-vdW-DF2, 0.28 eV (51%) in RPBE. These checks, and any counts of repeated searches, are from calculations in our DFT code, another code. On our DFT code's structures for 81 cases, VASP's barriers and energies differed from that code's by a mean 0.016 eV in r²SCAN+rVV10 (1.4% of their mean size), by 0.009 eV or less in HSE06-D3(BJ) and RPBE (under 1%), and by 0.031 eV in rev-vdW-DF2 (3%). In the 38 quickest of 64 cases that were repeated whole, r²SCAN+rVV10's values differed by a median 0.013 eV (1%). But three of those searches ended with another path or site, and had values up to fourfold, or 1.5 eV, apart. RPBE has no dispersion term, so can put a state that dispersion binds, as it does a large adsorbed molecule, far too high. The methods' agreement is therefore also counted without it."], "members": [{"member": "H", "note": "Its radical was aimed by rule, with no wider search.", "r²SCAN+rVV10": -0.06, "HSE06-D3(BJ)": 0.06, "rev-vdW-DF2": -0.08, "RPBE": 0.07}, {"member": "NH₂", "note": "Its own record lists a doubt. Its radical was aimed by rule, with no wider search. It takes a hydrogen bond from an OH neither at the path's start nor at its top saddle.", "r²SCAN+rVV10": -0.19, "HSE06-D3(BJ)": -0.17, "rev-vdW-DF2": -0.17, "RPBE": 0.07}, {"member": "OH", "note": "Its own record lists a doubt. In its adsorbed state the surface is already a radical, so the gas has begun to react.", "r²SCAN+rVV10": -2.0, "HSE06-D3(BJ)": -1.63, "rev-vdW-DF2": -1.89, "RPBE": -0.96}], "agreement": {"margin": 0.03, "all methods but RPBE": {"on_each_member's_sign": {"agree": 2, "disagree": 1}, "on_each_pair's_order": {"agree": 3, "disagree": 0}}, "all methods": {"on_each_member's_sign": {"agree": 1, "disagree": 2}, "on_each_pair's_order": {"agree": 2, "disagree": 0, "too_close_to_tell": 1}}, "HSE06-D3(BJ) against r²SCAN+rVV10": {"on_each_member's_sign": {"agree": 2, "disagree": 1}, "on_each_pair's_order": {"agree": 3, "disagree": 0}, "mean_difference": 0.17, "mean_absolute_difference_as_percent_of_the_mean_size": 22.7, "mean_absolute_difference_in_changes_between_members_as_percent_of_their_mean_size": 18.0}, "rev-vdW-DF2 against r²SCAN+rVV10": {"on_each_member's_sign": {"agree": 3, "disagree": 0}, "on_each_pair's_order": {"agree": 3, "disagree": 0}, "mean_difference": 0.0367, "mean_absolute_difference_as_percent_of_the_mean_size": 6.7, "mean_absolute_difference_in_changes_between_members_as_percent_of_their_mean_size": 6.7}, "RPBE against r²SCAN+rVV10": {"on_each_member's_sign": {"agree": 1, "disagree": 2}, "on_each_pair's_order": {"agree": 2, "disagree": 0, "too_close_to_tell": 1}, "mean_difference": 0.477, "mean_absolute_difference_as_percent_of_the_mean_size": 63.6, "mean_absolute_difference_in_changes_between_members_as_percent_of_their_mean_size": 46.9}}}, {"quantity": "the reaction energy, in eV", "methods_and_checks": ["Plane-wave PAW DFT on slabs in VASP 6.6.1, with no zero-point terms. A learned potential proposed the structures, r²SCAN+rVV10 converged them, and any other method is a single point on those. This sort of step hasn't been checked against measurements. Where 17 of our saddles' energies from the gas were set against experiments, mostly for small molecules on silicon and metals, r²SCAN+rVV10 was off by 0.38 eV on average (70% of their mean size), and too low in 16. On the same structures the error was 0.30 eV (55%) in rev-vdW-DF2, 0.28 eV (51%) in RPBE. These checks, and any counts of repeated searches, are from calculations in our DFT code, another code. On our DFT code's structures for 81 cases, VASP's barriers and energies differed from that code's by a mean 0.016 eV in r²SCAN+rVV10 (1.4% of their mean size), by 0.009 eV or less in HSE06-D3(BJ) and RPBE (under 1%), and by 0.031 eV in rev-vdW-DF2 (3%). In the 38 quickest of 64 cases that were repeated whole, r²SCAN+rVV10's values differed by a median 0.013 eV (1%). But three of those searches ended with another path or site, and had values up to fourfold, or 1.5 eV, apart. RPBE has no dispersion term, so can put a state that dispersion binds, as it does a large adsorbed molecule, far too high. The methods' agreement is therefore also counted without it."], "members": [{"member": "H", "note": "Its radical was aimed by rule, with no wider search.", "r²SCAN+rVV10": -0.66, "HSE06-D3(BJ)": -0.46, "rev-vdW-DF2": -0.76, "RPBE": -0.69}, {"member": "NH₂", "note": "Its own record lists a doubt. Its radical was aimed by rule, with no wider search. It takes a hydrogen bond from an OH neither at the path's start nor at its top saddle.", "r²SCAN+rVV10": -0.81, "HSE06-D3(BJ)": -0.82, "rev-vdW-DF2": -0.95, "RPBE": -0.92}, {"member": "OH", "note": "Its own record lists a doubt.", "r²SCAN+rVV10": -1.26, "HSE06-D3(BJ)": -1.19, "rev-vdW-DF2": -1.41, "RPBE": -1.32}], "agreement": {"margin": 0.03, "all methods but RPBE": {"on_each_member's_sign": {"agree": 3, "disagree": 0}, "on_each_pair's_order": {"agree": 3, "disagree": 0}}, "all methods": {"on_each_member's_sign": {"agree": 3, "disagree": 0}, "on_each_pair's_order": {"agree": 3, "disagree": 0}}, "HSE06-D3(BJ) against r²SCAN+rVV10": {"on_each_member's_sign": {"agree": 3, "disagree": 0}, "on_each_pair's_order": {"agree": 3, "disagree": 0}, "mean_difference": 0.0867, "mean_absolute_difference_as_percent_of_the_mean_size": 10.3, "mean_absolute_difference_in_changes_between_members_as_percent_of_their_mean_size": 35.0}, "rev-vdW-DF2 against r²SCAN+rVV10": {"on_each_member's_sign": {"agree": 3, "disagree": 0}, "on_each_pair's_order": {"agree": 3, "disagree": 0}, "mean_difference": -0.13, "mean_absolute_difference_as_percent_of_the_mean_size": 14.3, "mean_absolute_difference_in_changes_between_members_as_percent_of_their_mean_size": 8.3}, "RPBE against r²SCAN+rVV10": {"on_each_member's_sign": {"agree": 3, "disagree": 0}, "on_each_pair's_order": {"agree": 3, "disagree": 0}, "mean_difference": -0.0667, "mean_absolute_difference_as_percent_of_the_mean_size": 7.3, "mean_absolute_difference_in_changes_between_members_as_percent_of_their_mean_size": 13.3}}}]}